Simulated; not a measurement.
{"formula": "BiCl3", "space_group": "P-31m", "property": "refractive index and optical absorption", "method": {"name": "r²SCAN with spin–orbit coupling, by independent particles, with the shift that would give HSE06's gap without the coupling, and without excitons, local fields or phonons", "program": "dft", "known_error": "In our tests it missed 15 measured gaps of compounds of Tl, Pb or Bi by 0.4 eV on average, mostly too low, and eight refractive indices were 4% too high."}, "notes": ["Each transition is smeared by 0.1 eV, which limits how well an onset is placed.", "Local fields would lower the index and the absorption most for light polarised perpendicular to its layers. In our tests on four layered semiconductors, that index less the one within the layers was 0.2 to 0.6 too high, so a large birefringence may be half the real one, and a small one many times too small or of the wrong sign.", "The remaining notes are on the crystal's structure and ground state.", "Without spin–orbit coupling, the gap in r²SCAN+rVV10 of a compound of Pb, Bi or Po can be far wider than the real one, as it is in PbTe and Bi₂Te₃.", "With spin–orbit coupling a gap in r²SCAN+rVV10 is usually too narrow, so it needn't be nearer the real one than the gap without."], "caution": "The crystal's structure or ground state is in some doubt; see the notes after the results.", "structure": {"cell": {"a": 6.895, "c": 6.009}, "sites": [["Bi", "2c", "1/3", "2/3", 0], ["Cl", "6k", 0.3447, 0, 0.2541]], "relaxed_in": "r²SCAN+rVV10", "starting_structure": "a calculated one from the Open Quantum Materials Database"}, "values": {"refractive_index_at_long_wavelengths": 2.13, "electronic_permittivity": 4.53, "refractive_index_at_589_nm": 2.26, "refractive_index_at_589_nm_by_polarisation": {"across c": 2.29, "along c": 2.2}, "birefringence_at_long_wavelengths": 0.074, "birefringence_at_589_nm": 0.091, "abbe_number": 11, "onset_of_direct_absorption_at_1_per_μm_eV": 3.11, "onset_above_band_gap_eV": 0.1, "onset_of_direct_absorption_at_10_per_μm_eV": 3.47, "direct_absorption_at_589_nm_per_μm": 0, "efficiency_of_an_ideal_solar_cell_0.5_μm_thick_by_direct_absorption_percent": 3.5}, "ground_state": {"method": "r²SCAN+rVV10", "program": "dft", "energy_above_hull_meV_per_atom": 33, "magnetic_order": "none"}, "notes_on_the_results": {"notes": ["Every transition is moved up by 0.50 eV, which without the coupling would make the least direct gap 3.93 eV, as in HSE06. The coupling narrows r²SCAN's least direct gap by 0.91 eV, to 2.52 eV, which the shift makes 3.01 eV. It narrows r²SCAN's band gap by 0.91 eV, and the same change turns the 3.93 eV in HSE06 into 3.01 eV.", "All polarisations reach 1 per μm together, at 3.11 eV.", "Up to 10 eV, the mean ε₂, smoothed by 0.1 eV, has 5 peaks, of which the lowest in energy and the most prominent are 3.9 at 3.7 eV, 6.6 at 5.4 eV, 5.9 at 6.6 eV and 5.8 at 7.1 eV.", "Sunlight (AM1.5G) offers 1.8 mA/cm² above the band gap of 3.01 eV, of which a film 500 nm thick on a mirror, with no reflection at its front, absorbs 1.4. With only the radiative loss of a perfect absorber with that gap, a film's efficiency would be 3.5%.", "Without the coupling, by the same functional and shift, absorption would reach 1 per μm at 4.10 eV, which is 0.17 eV above its band gap of 3.93 eV; the spread between polarisations would be 0.30 eV; the index at 589 nm would be 2.15; the Abbe number would be 17.6; a film's efficiency would be 0.0%.", "The remaining notes are on the crystal's structure and ground state.", "The crystal lies 33 meV per atom above another structure of this formula, one from our own calculations in space group Cmc2_1.", "Another structure of this formula, one from the Materials Project in space group Pnma, lies 23 meV per atom below the crystal."]}, "run_times": {"this_property": ["r²SCAN single point, 2 runs (8 atoms): 6 s (4×4×4 k-mesh) and 9 s (150 k-points) on 4 vCPUs (Intel Xeon).", "r²SCAN single point with band energies, 3 runs (8 atoms, 4×4×4 k-mesh): from 7 s (bands at 6 k-points) to 13 s (bands at 48 k-points) on 4 vCPUs (Intel Xeon), summing to 28 s.", "HSE06 single point with band energies (8 atoms, 3×3×3 k-mesh, bands at 4 k-points): 20 s on 16 vCPUs (Intel Xeon).", "r²SCAN+SOC single point with band energies (8 atoms, 4×4×4 k-mesh, with a search for the band edges over many further k-points): 10 s on 16 vCPUs (Intel Xeon).", "r²SCAN+SOC single point with independent-particle optics (8 atoms, 96 k-points, 6,144-point k-mesh for the optics, 160 bands): 12 min on 16 vCPUs (Intel Xeon).", "r²SCAN single point with independent-particle optics (8 atoms, 96 k-points, 6,144-point k-mesh for the optics, 80 bands): 66 s on 16 vCPUs (Intel Xeon).", "r²SCAN single point with independent-particle optics (8 atoms, 80 k-points, 80 bands, k·p interpolation between the k-points): 29 s on 4 vCPUs (Intel Xeon).", "Together these used 3.8 vCPU-hours."]}}